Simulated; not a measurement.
{"molecule": "HfCl3(NH2)", "what": "How amidotrichlorohafnium ionises, takes up an electron and breaks into ions, in the gas", "formula": "H2Cl3HfN", "ligands": {"NH2": "amido"}, "about": "Each species is calculated as one molecule in vacuum, in its lowest form found. Molecules are chosen to fill series, and some have never been made.", "series": ["The ions of MCl3(NH2), in the gas", "The ions of Hf(NH2)X3, in the gas", "The ions of HfCl3X, in the gas", "The ions of HfClₙ(NH2), in the gas", "The ions of HfCl₄₋ₙ(NH2)ₙ, in the gas", "Ions by the loss of Cl from MCl3(NH2), in the gas", "Ions by the loss of X from Hf(NH2)X3, in the gas", "Ions by the loss of Cl from HfCl3X, in the gas", "Ions by the loss of Cl from HfClₙ(NH2), in the gas", "Ions by the loss of Cl from HfCl₄₋ₙ(NH2)ₙ, in the gas", "Ions by the loss of NH2 from MCl3(NH2), in the gas", "Ions by the loss of NH2 from Hf(NH2)X3, in the gas", "Ions by the loss of X from HfCl3X, in the gas", "Ions by the loss of NH2 from HfClₙ(NH2), in the gas", "Ions by the loss of NH2 from HfCl₄₋ₙ(NH2)ₙ, in the gas"], "method": {"program": "PySCF 2.15.1, with density fitting. Our own code converges most of its orbitals, by direct minimisation, moves the atoms, and does some of its sums in a faster order.", "structures": "Relaxed in ωB97X-D3(BJ) and def2-TZVP (def2-SVP on C and H past 12 atoms), with core potentials beyond Kr, and with diffuse s and p functions for an anion. Differences of its forces gave the harmonic vibrations. Hirshfeld's charges and spins rest on spherical, spin-restricted Hartree–Fock atoms in their ground configurations, with fractional fillings.", "search": "A neutral's shapes, conformers and spins were searched with the learned potential OrbMol-v2, and then with DFT. Each ion was relaxed in its likely spins, first in def2-SVP, from the neutral's structure, from forms that the potential proposed and, with up to 8 atoms, from stretched and bent ones. It's the lowest form that any start reached, even if its bonds changed. Other isomers weren't searched for, and may lie lower.", "energies": "Differences of single points on those structures, with all electrons and scalar relativity (X2C), in x2c-TZVPPall with diffuse s, p and d functions (on H, x2c-TZVPall with a diffuse s). Each electronic state is the lowest found in ωB97X-D3(BJ), and the other methods start from it. Open shells are unrestricted, and so is a singlet where that was found to lower it. The main method is ωB97M-V, whose VV10 term is added after convergence, and B2GP-PLYP is a double hybrid. Each species has the spin that is lowest in ωB97M-V, unless all three other functionals put another lower. PBE0, and r²SCAN more so, tend to spread a hole or an extra electron too widely, which makes such ions too stable. An anion counts only if it holds its electron, in ωB97M-V and at its own structure, since the energy of one that doesn't depends on the basis.", "CCSD(T)": "On BHandHLYP's determinant of the same state, in x2c-QZVPPall with diffuse s to f functions (on H, x2c-TZVPPall with diffuse s and p). The empty orbitals are cut to the natural ones with fillings over about 10⁻⁴, and MP2 adds the rest. The valence is correlated, with the outer core of groups 1 to 12 and the filled d shell of groups 13 and 14. It isn't extrapolated to a complete basis.", "shared_terms": "Every method's value includes the same spin–orbit shift, from two-component X2C with Boettger's screening, in a split-valence basis, with 30% exact and 70% non-collinear Slater exchange, whose spin part is scaled where a transition metal's spin would otherwise change. In tests that scaling itself lowered a state by up to 0.14 eV (2% of an ionisation energy), and which states had it isn't recorded. The shift can also miss much of a degenerate level's lowering, which matters most in small radicals of heavy metals. Adiabatic values and thresholds are for 0 K, with the same unscaled zero-point energies. Vertical ones have none. An affinity is positive where the anion lies below the neutral.", "neutrals_whose_search_was_refined_in_PBE0-D3(BJ)_in_dft": ["HfCl3(NH2)", "HfCl2(NH2)", "HfCl3", "NH2"]}, "checks_against_measurements": ["On 24 measured vertical ionisation energies of transition metals' compounds (d⁰ and d¹⁰ halides and oxides, metallocenes and two carbonyls), ωB97M-V is off by a mean of 0.22 eV (2.3%), which passes the limit of 5% that was set beforehand, as do its trends. It had no case like this one, so this counts as unchecked.", "On 23 measured adiabatic ionisation energies of transition metals' compounds (small oxides, carbonyls, Cp compounds and three monofluorides), ωB97M-V is off by a mean of 0.22 eV (2.9%), which passes the limit of 5% that was set beforehand, as do its trends. It had no case like this one, so this counts as unchecked.", "On 36 measured adiabatic electron affinities of transition metals' compounds (mostly oxides and carbonyls, with only two halides), ωB97M-V is off by a mean of 0.20 eV (9.8%), which passes the limit of 12% that was set beforehand, as do its trends. It had no case like this one, so this counts as unchecked.", "On 14 measured vertical detachment energies (two thirds of them of metal halides' closed-shell anions), ωB97M-V is off by a mean of 0.13 eV (2.7%), but that is too few to judge. It gave no value for 1 more. Its mean signed error is -2.0%, and its largest is 0.22 eV. Its differences between related molecules are 17% off, and 5 of the 5 that are clearly not zero have the right sign. The other methods' mean errors are PBE0-D3(BJ) 11.1% on 14, r²SCAN-D4 15.0% on 14, B2GP-PLYP-D3(BJ) 5.4% on 14, CCSD(T) 1.2% on 14.", "On 16 measured thresholds of dissociative ionisation (of halomethanes, three hydrides and three carbonyls), ωB97M-V is off by a mean of 0.25 eV (2.1%), which passes the limit of 3% that was set beforehand, as do its trends. It had no case like this one, so this counts as unchecked.", "Vertical affinities and the other thresholds have no check of their own."], "check_of_the_search": "120 of these molecules, of up to 25 atoms, were drawn at random and calculated again from other starts, with twice the search. Of 63 main-group ones, 59 kept their ionisation energies and adiabatic affinity within 0.05 eV (about 0.5% of an ionisation energy), and in 1 a value changed by over 0.2 eV or only one search found the ion. Of 57 with a transition metal, 54 kept their ionisation energies and adiabatic affinity within 0.05 eV (about 0.5% of an ionisation energy), and in none a value changed by over 0.2 eV or only one search found the ion.", "check_in_a_second_code": "Psi4 1.11 repeated ωB97M-V's single points for 56 small molecules drawn at random, from its own first guess and with no search for the electronic state. Of 99 adiabatic ionisation energies and affinities, 88 agree within 0.02 eV (about 0.2% of an ionisation energy, or 1% of an affinity), and 9 differ by over 0.1 eV. In 8 of those Psi4's total energies are the higher, as they would be if it stopped in a higher state. The median difference is 0.3 meV. ", "ionisation": {"vertical_ionisation_energy": {"eV": {"ωB97M-V": 10.46, "PBE0-D3(BJ)": 10.19, "r²SCAN-D4": 9.99, "B2GP-PLYP-D3(BJ)": 10.42, "CCSD(T)": 10.5}, "agreement": "They agree on its sign, and span 0.51 eV (5% of ωB97M-V's).", "of_which_eV": {"spin–orbit": 0.0}}, "adiabatic_ionisation_energy": {"eV": {"ωB97M-V": 9.85, "PBE0-D3(BJ)": 9.71, "r²SCAN-D4": 9.64, "B2GP-PLYP-D3(BJ)": 9.8, "CCSD(T)": 9.85}, "agreement": "They agree on its sign, and span 0.21 eV (2% of ωB97M-V's).", "of_which_eV": {"zero-point": -0.02, "spin–orbit": 0.02}}, "the_ion's_relaxation_from_the_neutral's_structure_in_ωB97M-V_eV": -0.61, "the_orbital_that_is_emptied_in_ωB97M-V": {"percent_on": {"N 2p": 78, "Cl 3p": 15, "Hf 5d": 6}, "rms_radius_Å": 1.6, "without_that_electron_it_is_a": "doublet"}}, "attachment": {"vertical_electron_affinity": {"eV": {"ωB97M-V": 0.05, "PBE0-D3(BJ)": 0.15, "r²SCAN-D4": 0.17, "B2GP-PLYP-D3(BJ)": -0.11, "CCSD(T)": -0.09}, "agreement": "They disagree on its sign, and span 0.28 eV.", "of_which_eV": {"spin–orbit": 0.04}}, "adiabatic_electron_affinity": {"eV": {"ωB97M-V": 0.68, "PBE0-D3(BJ)": 0.63, "r²SCAN-D4": 0.65, "B2GP-PLYP-D3(BJ)": 0.62, "CCSD(T)": 0.71}, "agreement": "They agree on its sign, and span 0.09 eV (13% of ωB97M-V's).", "of_which_eV": {"zero-point": 0.01, "spin–orbit": -0.03}}, "anion's_vertical_detachment_energy": {"eV": {"ωB97M-V": 2.15, "PBE0-D3(BJ)": 2.15, "r²SCAN-D4": 2.18, "B2GP-PLYP-D3(BJ)": 2.09, "CCSD(T)": 2.11}, "agreement": "They agree on its sign, and span 0.09 eV (4% of ωB97M-V's).", "of_which_eV": {"spin–orbit": 0.01}}, "the_ion's_relaxation_from_the_neutral's_structure_in_ωB97M-V_eV": -0.68, "the_extra_electron's_orbital_in_the_relaxed_anion_in_ωB97M-V": {"percent_on": {"Hf 5d": 58, "Hf 6s": 27, "Cl 3p": 5, "beyond the free atoms' filled and partly filled shells": 8}, "rms_radius_Å": 1.8, "without_that_electron_it_is_a": "singlet"}}, "breaking": {"a_threshold_is": "The least energy that an electron has to bring, for two parts at rest in their lowest forms. An ion can appear later than that, since no barrier or rate of breaking is calculated, and attachment happens only at the molecule's resonances, which aren't calculated either. A negative threshold means that the step gives out energy. To break a bond into neutrals or an ion pair, an electron usually has to excite the molecule first, which can take several eV more than the energy given. Only the breaks that are listed were calculated, and another, such as one within a ligand or the loss of H2 or HX, may need less.", "breaks": [{"parts": [{"species": "HfCl2(NH2)", "name": "amidodichlorohafnium", "spins": {"HfCl2(NH2)": "doublet", "HfCl2(NH2)⁺": "singlet", "HfCl2(NH2)⁻": "singlet"}, "in_ωB97M-V_eV": {"adiabatic ionisation energy": 7.09, "adiabatic electron affinity": 0.94}}, {"species": "Cl", "name": "chlorine atom", "spins": {"Cl": "doublet", "Cl⁺": "triplet", "Cl⁻": "singlet"}, "in_ωB97M-V_eV": {"adiabatic ionisation energy": 12.99, "adiabatic electron affinity": 3.59}}], "thresholds": [{"bond dissociation energy at 0 K": "HfCl3(NH2) → HfCl2(NH2) + Cl", "eV": {"ωB97M-V": 5.29, "PBE0-D3(BJ)": 5.22, "r²SCAN-D4": 5.27, "B2GP-PLYP-D3(BJ)": 5.3, "CCSD(T)": 5.24}, "agreement": "They agree on its sign, and span 0.08 eV (2% of ωB97M-V's).", "of_which_eV": {"zero-point": -0.04, "spin–orbit": -0.02}}, {"dissociative ionisation": "e⁻ + HfCl3(NH2) → HfCl2(NH2)⁺ + Cl + 2 e⁻", "eV": {"ωB97M-V": 12.37, "PBE0-D3(BJ)": 12.3, "r²SCAN-D4": 12.38, "B2GP-PLYP-D3(BJ)": 12.38, "CCSD(T)": 12.37}, "agreement": "They agree on its sign, and span 0.08 eV (1% of ωB97M-V's).", "of_which_eV": {"zero-point": 0.0, "spin–orbit": -0.04}, "dissociation_energy_of_HfCl3(NH2)⁺_into_these_in_ωB97M-V_eV": 2.52}, {"dissociative ionisation": "e⁻ + HfCl3(NH2) → HfCl2(NH2) + Cl⁺ + 2 e⁻", "eV": {"ωB97M-V": 18.27, "PBE0-D3(BJ)": 18.19, "r²SCAN-D4": 18.29, "B2GP-PLYP-D3(BJ)": 18.19, "CCSD(T)": 18.14}, "agreement": "They agree on its sign, and span 0.15 eV (1% of ωB97M-V's).", "of_which_eV": {"zero-point": -0.04, "spin–orbit": 0.01}, "dissociation_energy_of_HfCl3(NH2)⁺_into_these_in_ωB97M-V_eV": 8.42}, {"dissociative attachment": "e⁻ + HfCl3(NH2) → HfCl2(NH2)⁻ + Cl", "eV": {"ωB97M-V": 4.35, "PBE0-D3(BJ)": 4.39, "r²SCAN-D4": 4.53, "B2GP-PLYP-D3(BJ)": 4.33, "CCSD(T)": 4.15}, "agreement": "They agree on its sign, and span 0.38 eV (9% of ωB97M-V's).", "of_which_eV": {"zero-point": -0.08, "spin–orbit": -0.03}, "dissociation_energy_of_HfCl3(NH2)⁻_into_these_in_ωB97M-V_eV": 5.02}, {"dissociative attachment": "e⁻ + HfCl3(NH2) → HfCl2(NH2) + Cl⁻", "eV": {"ωB97M-V": 1.7, "PBE0-D3(BJ)": 1.7, "r²SCAN-D4": 1.7, "B2GP-PLYP-D3(BJ)": 1.8, "CCSD(T)": 1.72}, "agreement": "They agree on its sign, and span 0.10 eV (6% of ωB97M-V's).", "of_which_eV": {"zero-point": -0.04, "spin–orbit": 0.02}, "dissociation_energy_of_HfCl3(NH2)⁻_into_these_in_ωB97M-V_eV": 2.38}, {"ion pair": "e⁻ + HfCl3(NH2) → HfCl2(NH2)⁺ + Cl⁻ + e⁻", "eV": {"ωB97M-V": 8.79, "PBE0-D3(BJ)": 8.78, "r²SCAN-D4": 8.81, "B2GP-PLYP-D3(BJ)": 8.87, "CCSD(T)": 8.84}, "agreement": "They agree on its sign, and span 0.09 eV (1% of ωB97M-V's).", "of_which_eV": {"zero-point": 0.0, "spin–orbit": 0.0}}]}, {"parts": [{"species": "HfCl3", "name": "hafnium trichloride", "spins": {"HfCl3": "doublet", "HfCl3⁺": "singlet", "HfCl3⁻": "singlet"}, "in_ωB97M-V_eV": {"adiabatic ionisation energy": 7.78, "adiabatic electron affinity": 1.34}}, {"species": "NH2", "name": "amino radical", "spins": {"NH2": "doublet", "NH2⁺": "triplet", "NH2⁻": "singlet"}, "in_ωB97M-V_eV": {"adiabatic ionisation energy": 11.11, "adiabatic electron affinity": 0.67}}], "thresholds": [{"bond dissociation energy at 0 K": "HfCl3(NH2) → HfCl3 + NH2", "eV": {"ωB97M-V": 4.66, "PBE0-D3(BJ)": 4.54, "r²SCAN-D4": 4.5, "B2GP-PLYP-D3(BJ)": 4.66, "CCSD(T)": 4.62}, "agreement": "They agree on its sign, and span 0.16 eV (3% of ωB97M-V's).", "of_which_eV": {"zero-point": -0.15, "spin–orbit": 0.04}}, {"dissociative ionisation": "e⁻ + HfCl3(NH2) → HfCl3⁺ + NH2 + 2 e⁻", "eV": {"ωB97M-V": 12.44, "PBE0-D3(BJ)": 12.3, "r²SCAN-D4": 12.27, "B2GP-PLYP-D3(BJ)": 12.42, "CCSD(T)": 12.43}, "agreement": "They agree on its sign, and span 0.17 eV (1% of ωB97M-V's).", "of_which_eV": {"zero-point": -0.14, "spin–orbit": 0.03}, "dissociation_energy_of_HfCl3(NH2)⁺_into_these_in_ωB97M-V_eV": 2.59}, {"dissociative ionisation": "e⁻ + HfCl3(NH2) → HfCl3 + NH2⁺ + 2 e⁻", "eV": {"ωB97M-V": 15.77, "PBE0-D3(BJ)": 15.64, "r²SCAN-D4": 15.58, "B2GP-PLYP-D3(BJ)": 15.74, "CCSD(T)": 15.75}, "agreement": "They agree on its sign, and span 0.19 eV (1% of ωB97M-V's).", "of_which_eV": {"zero-point": -0.22, "spin–orbit": 0.04}, "dissociation_energy_of_HfCl3(NH2)⁺_into_these_in_ωB97M-V_eV": 5.92}, {"dissociative attachment": "e⁻ + HfCl3(NH2) → HfCl3⁻ + NH2", "eV": {"ωB97M-V": 3.33, "PBE0-D3(BJ)": 3.35, "r²SCAN-D4": 3.39, "B2GP-PLYP-D3(BJ)": 3.33, "CCSD(T)": 3.18}, "agreement": "They agree on its sign, and span 0.21 eV (6% of ωB97M-V's).", "of_which_eV": {"zero-point": -0.17, "spin–orbit": 0.03}, "dissociation_energy_of_HfCl3(NH2)⁻_into_these_in_ωB97M-V_eV": 4.0}, {"dissociative attachment": "e⁻ + HfCl3(NH2) → HfCl3 + NH2⁻", "eV": {"ωB97M-V": 3.99, "PBE0-D3(BJ)": 4.0, "r²SCAN-D4": 3.96, "B2GP-PLYP-D3(BJ)": 4.02, "CCSD(T)": 3.9}, "agreement": "They agree on its sign, and span 0.12 eV (3% of ωB97M-V's).", "of_which_eV": {"zero-point": -0.16, "spin–orbit": 0.04}, "dissociation_energy_of_HfCl3(NH2)⁻_into_these_in_ωB97M-V_eV": 4.67}, {"ion pair": "e⁻ + HfCl3(NH2) → HfCl3⁺ + NH2⁻ + e⁻", "eV": {"ωB97M-V": 11.77, "PBE0-D3(BJ)": 11.76, "r²SCAN-D4": 11.74, "B2GP-PLYP-D3(BJ)": 11.77, "CCSD(T)": 11.7}, "agreement": "They agree on its sign, and span 0.07 eV (1% of ωB97M-V's).", "of_which_eV": {"zero-point": -0.15, "spin–orbit": 0.03}}]}], "notes": ["In ωB97M-V the lowest dissociative ionisation here is e⁻ + HfCl3(NH2) → HfCl2(NH2)⁺ + Cl + 2 e⁻, at 12.37 eV. Another is lower in r²SCAN-D4.", "In ωB97M-V the lowest dissociative attachment here is e⁻ + HfCl3(NH2) → HfCl2(NH2) + Cl⁻, at 1.70 eV. It's the lowest in the other methods too."]}, "structures": [{"species": "HfCl3(NH2)", "spin": "singlet", "in_ωB97X-D3(BJ)": {"parts": [{"part": "Hf", "count": 1, "Hirshfeld_charge_e": 0.69}, {"part": "Cl", "count": 3, "distances_Å": {"Hf–Cl": 2.334}, "Hirshfeld_charge_e": -0.19}, {"part": "NH2", "count": 1, "distances_Å": {"Hf–N": 1.997}, "Hirshfeld_charge_e": -0.11}], "angles_degrees": {"Cl–Hf–Cl": [109, 110, 114], "Cl–Hf–N": [107, 110]}, "zero_point_energy_eV": 0.762, "harmonic_wavenumbers_cm⁻¹": "47 94 104 119 149 162 382 390 391 495 508 666 1550 3572 3659", "atoms_Å": "Hf 0.000 0.000 0.000; Cl 0.421 -2.227 -0.558; Cl -0.821 1.290 -1.763; Cl 1.955 0.973 0.841; N -1.405 -0.010 1.419; H -1.541 -0.745 2.101; H -2.081 0.725 1.580"}}, {"species": "HfCl3(NH2)⁺", "spin": "doublet", "⟨S²⟩_in_ωB97M-V": 0.75, "starts_relaxed": {"by the learned potential": 24, "by DFT": 8}, "in_ωB97X-D3(BJ)": {"parts": [{"part": "Hf", "count": 1, "Hirshfeld_charge_e": 0.82, "Hirshfeld_spin": 0.03}, {"part": "Cl", "count": 3, "distances_Å": {"Hf–Cl": 2.281}, "Hirshfeld_charge_e": -0.07, "Hirshfeld_spin": 0.03}, {"part": "NH2", "count": 1, "distances_Å": {"Hf–N": 2.257}, "Hirshfeld_charge_e": 0.41, "Hirshfeld_spin": 0.93}], "angles_degrees": {"Cl–Hf–Cl": [116], "Cl–Hf–N": [100, 103]}, "zero_point_energy_eV": 0.744, "harmonic_wavenumbers_cm⁻¹": "61 67 81 95 97 99 420 421 437 438 585 701 1550 3436 3520", "atoms_Å": "Hf 0.000 0.000 0.000; Cl -0.329 -1.975 1.094; Cl -1.857 0.915 -0.957; Cl 1.933 0.156 -1.201; N 0.384 1.370 1.753; H -0.331 1.906 2.255; H 1.298 1.539 2.185"}}, {"species": "HfCl3(NH2)⁻", "spin": "doublet", "⟨S²⟩_in_ωB97M-V": 0.75, "starts_relaxed": {"by the learned potential": 24, "by DFT": 8}, "in_ωB97X-D3(BJ)": {"parts": [{"part": "Hf", "count": 1, "Hirshfeld_charge_e": 0.34, "Hirshfeld_spin": 0.88}, {"part": "Cl", "count": 2, "distances_Å": {"Hf–Cl": 2.441}, "Hirshfeld_charge_e": -0.35, "Hirshfeld_spin": 0.03}, {"part": "Cl", "count": 1, "distances_Å": {"Hf–Cl": 2.458}, "Hirshfeld_charge_e": -0.37, "Hirshfeld_spin": 0.03}, {"part": "NH2", "count": 1, "distances_Å": {"Hf–N": 2.066}, "Hirshfeld_charge_e": -0.27, "Hirshfeld_spin": 0.03}], "angles_degrees": {"Cl–Hf–Cl": [95, 161], "Cl–Hf–N": [91, 147]}, "zero_point_energy_eV": 0.748, "harmonic_wavenumbers_cm⁻¹": "52 72 105 105 157 291 306 309 354 414 529 577 1537 3580 3676", "atoms_Å": "Hf 0.000 0.000 0.000; Cl 0.581 -2.325 0.463; Cl -0.919 1.971 -1.110; Cl 2.333 0.760 -0.142; N -1.702 -0.171 1.159; H -1.882 -0.924 1.807; H -2.396 0.555 1.268"}}], "run_times": ["ωB97X-D3(BJ) relaxations of a neutral species, with its vibrations, and its single points in four functionals and with spin–orbit coupling, and its ions at that structure, its Hartree–Fock orbitals and its dipole in small fields, in PySCF (7 atoms): 469 s on 8 vCPUs (AMD EPYC).", "CCSD(T) in a quadruple-zeta basis, in PySCF, 18 runs (4 to 7 atoms): 78 to 2,954 s each on 16 vCPUs (AMD EPYC, Intel Xeon).", "search over the ions' shapes, conformers and spins, with the learned potential OrbMol-v2, 4 runs (3 to 7 atoms): 16 to 32 s each on 4 vCPUs (AMD EPYC, Intel Xeon).", "ωB97X-D3(BJ) relaxations of a cation, with its vibrations, and its single points in four functionals and with spin–orbit coupling, in PySCF (7 atoms): 572 s on 8 vCPUs (AMD EPYC).", "ωB97X-D3(BJ) relaxations of an anion, with its vibrations, and its single points in four functionals and with spin–orbit coupling, in PySCF (7 atoms): 706 s on 8 vCPUs (AMD EPYC).", "ωB97X-D3(BJ) relaxations of a neutral species, with its vibrations, and its single points in four functionals and with spin–orbit coupling, and its ions at that structure, its Hartree–Fock orbitals and its dipole in small fields, in PySCF, 4 runs (1 to 6 atoms): 20 to 669 s each on 4 vCPUs (AMD EPYC).", "ωB97X-D3(BJ) relaxations of a cation, with its vibrations, and its single points in four functionals and with spin–orbit coupling, in PySCF, 4 runs (1 to 6 atoms): 14 to 550 s each on 4 vCPUs (AMD EPYC).", "ωB97X-D3(BJ) relaxations of an anion, with its vibrations, and its single points in four functionals and with spin–orbit coupling, in PySCF, 4 runs (1 to 6 atoms): 13 to 1,151 s each on 4 vCPUs (AMD EPYC).", "CCSD(T) in a quadruple-zeta basis, in PySCF, 6 runs (1 to 3 atoms): 6 to 10 s each on 4 vCPUs (AMD EPYC)."]}